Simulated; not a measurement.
{"formula": "Sc6Fe2Cu", "space_group": "Immm", "property": "magnetic ordering temperature, exchange couplings and magnons", "method": {"name": "r²SCAN linear response, with a classical Monte Carlo", "program": "The DFT code and UppASD 6.0.2"}, "notes": ["These values belong to the calculated collinear order, which may well not be the real one, and another order would have others.", "The spins are turned slightly, with all the electrons free to relax, and the energy is mapped on E = −Σ J e·e over pairs of unit vectors, so a positive J favours parallel spins.", "The Curie–Weiss temperature is much rougher than an ordering temperature, and can have the wrong sign where couplings compete.", "A coupling's neighbours are the number of such pairs that an atom of its first site has, on average.", "An element's sites are numbered as they come in the structure.", "The remaining notes are on the crystal's structure and ground state.", "r²SCAN puts the magnetic metals Cr, Fe and Co too low in energy beside many of their compounds, so one that has been made can seem unstable, most of all where that element is among its competing phases.", "r²SCAN can give a metal moments that are too large, or that the real one lacks, and can choose the wrong order."], "caution": "Some of these results are doubtful; see the notes after them.", "values": {"curie_temperature_K": 479, "mean_field_temperature_K": 905, "curie_weiss_temperature_K": 905, "model_keeps_the_order": true, "magnon_bandwidth_meV": 381, "mean_spins_by_hirshfeld_partitioning_μB": {"Fe1": 2.08, "Fe2": 1.91}, "chief_couplings": [{"pair": "Fe2–Fe2", "distance_Å": 2.17, "neighbours": 1, "J_meV": 125.0}, {"pair": "Fe1–Fe1", "distance_Å": 2.31, "neighbours": 1, "J_meV": 136.5}, {"pair": "Fe1–Fe1", "distance_Å": 6.42, "neighbours": 1, "J_meV": 7.1}, {"pair": "Fe1–Fe2", "distance_Å": 3.61, "neighbours": 2, "J_meV": 21.7}, {"pair": "Fe1–Fe2", "distance_Å": 5.64, "neighbours": 4, "J_meV": 5.6}, {"pair": "Fe1–Fe2", "distance_Å": 5.71, "neighbours": 2, "J_meV": 7.9}]}, "structure": {"cell": {"a": 9.028, "b": 8.73, "c": 9.019}, "sites": [["Sc", "8l", 0, 0.3037, 0.2463], ["Sc", "8m", 0.2081, 0, 0.1784], ["Sc", "8n", 0.2729, 0.3209, 0], ["Fe", "4g", 0, 0.1325, 0], ["Fe", "4i", 0, 0, 0.3795], ["Cu", "2b", 0, 0.5, 0.5], ["Cu", "2d", 0.5, 0, 0.5]], "relaxed_in": "r²SCAN", "starting_structure": "a calculated one from the Alexandria database"}, "ground_state": {"method": "r²SCAN", "program": "dft", "energy_above_hull_meV_per_atom": 98, "magnetic_order": "ferromagnetic"}, "notes_on_the_results": {"notes": ["In this calculation it is a metal. The moments on Sc1 (0.30 μB), Sc2 (0.47 μB), Sc3 (0.51 μB) and Cu1 (0.13 μB) count as induced, and not as spins. Induced moments are by Hirshfeld's partitioning. The spins of Fe1 and Fe2 are given the atoms' own moments, by Hirshfeld's partitioning, since the DFT code's figure for the moment that turns with each is much smaller, or of the other sign. The magnons depend on that choice, and are rough.", "All of one atom's couplings add up to: Fe1 +244, Fe2 +223 meV. The model fades them out between 12 and 24 Å, and each sum is of the faded ones, though the chief couplings are given whole.", "In the model this order is stable against every small turn, so no spiral, canting or other order lies lower.", "The magnons are from linear spin-wave theory without anisotropy, and the stiffness D of ħω = Dq² is 1830 meV Å², the geometric mean of three principal values that run from 1600 to 2300. That is an exchange stiffness A of 5.4 pJ/m. The stiffness is for the crystal's own net moment, which is 0.33 times the sum of the model's spins. With the two so far apart, neither stiffness is given as a value. The higher magnons would be broadened by the electrons' spin flips.", "The response is on a k-mesh of 256 points, with a smearing of 0.1 eV.", "A metal's distant couplings converge slowly. In our test on 142 metals of up to 16 atoms, by the force theorem, a k-mesh 1.5 times as fine, with the couplings faded out by 36 Å, changed the mean-field temperature by a median 1%. It changed those stiffnesses and magnon speeds that we would give as values by a median 3%, and one in ten by over 14%, and it reversed the order's stability against small turns in 9 of the metals."]}, "run_times": {"this_property": ["r²SCAN single point (18 atoms, 45 k-points, spin-polarised, light settings): 26 s on 4 vCPUs (AMD EPYC).", "r²SCAN single point with exchange couplings (18 atoms, 256 k-points, spin-polarised): 11 min on 16 vCPUs (Intel Xeon).", "UppASD, classical Heisenberg Monte Carlo temperature scan with the model's ground state and spin waves (4 spins and 1,305 couplings per cell, supercells of some thousands of spins): 8.1 min on 2 vCPUs (Intel Xeon).", "Together these used 3.2 vCPU-hours."]}}